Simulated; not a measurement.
{"formula": "Sr2Ca6IrPt", "space_group": "Fm-3m", "property": "Bader charges", "method": {"name": "r²SCAN, with Bader's analysis of the density", "program": "our DFT code", "known_error": "In our tests on over 100 crystals, our DFT code's and VASP's mean charges of an element differed by 0.01 e in the median, and by about 0.3 e at most, in perchlorates, where our DFT code's match a calculation with all the electrons."}, "notes": ["A Bader charge is not an oxidation state: in a salt it's usually smaller, and in an alloy it also counts how the atoms share the space.", "Our own script averages the atoms' charges, and gives any maximum of the density on a bond between two like atoms of a non-metal or metalloid to those atoms.", "Electrons between the atoms, as in an electride, count as an atom's unless the density has a maximum there.", "The values leave out spin–orbit coupling."], "caution": "The crystal's structure or ground state is in some doubt; see the notes after the results.", "structure": {"cell": {"a": 11.366}, "sites": [["Sr", "8c", 0.25, 0.25, 0.25], ["Ca", "24e", 0.247, 0, 0], ["Ir", "4a", 0, 0, 0], ["Pt", "4b", 0.5, 0.5, 0.5]], "relaxed_in": "r²SCAN", "starting_structure": "a calculated one from the Alexandria database"}, "values": {"mean_charges_e": {"Sr": 0.59, "Ca": 1.08, "Ir": -4.18, "Pt": -3.46}, "mean_basin_volumes_Å3": {"Sr": 41.3, "Ca": 21.9, "Ir": 81.4, "Pt": 72.0}}, "ground_state": {"method": "r²SCAN", "program": "our DFT code", "energy_above_hull_meV_per_atom": 52, "magnetic_order": "none", "kind_of_order_is_decided_in_this_method": false}, "notes_on_the_results": {"notes": ["The remaining notes are on the crystal's structure and ground state.", "The magnetic order is undecided, since the runs disagree on how the lowest states rank.", "One run lost its moments, probably by going astray, so a state with moments probably lies lower."]}, "run_times": {"this_property": ["Our DFT code, r²SCAN single point with Bader charges (10 atoms, 6×6×6 k-mesh): 22 s on 4 vCPUs (AMD EPYC)."]}}